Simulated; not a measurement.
{"formula": "RbNa2AcCl6", "space_group": "R3", "property": "refractive index and optical absorption", "method": {"name": "r²SCAN+rVV10 by independent particles, moved to HSE06's gap, without excitons, local fields, phonons or spin–orbit coupling", "program": "dft", "known_error": "In our tests on 54 crystals with direct gaps over 1.2 eV, it missed the refractive index measured below the gap by 3% on average, while Abbe numbers were about a quarter too high, and absorption near the edge was often only half the measured."}, "notes": ["The onsets rest on HSE06's gap, which is too narrow in such halides, and leave out excitons, which lower a real edge and so take back part of that error. In our tests on five, that gap lay from 1.5 eV under the measured edge of absorption to 0.3 above it.", "The remaining notes are on the crystal's structure and ground state.", "The gap of a halide in r²SCAN+rVV10 is typically 25 to 35% too narrow, by our tests."], "caution": "Some of these results are doubtful; see the notes after them.", "values": {"refractive_index_at_long_wavelengths": 1.64, "electronic_permittivity": 2.69, "refractive_index_at_589_nm": 1.66, "refractive_index_at_589_nm_by_polarisation": {"across c": 1.66, "along c": 1.65}, "birefringence_at_long_wavelengths": 0.009, "birefringence_at_589_nm": 0.009, "abbe_number": 46, "onset_of_direct_absorption_at_1_per_μm_eV": 6.55, "onset_above_band_gap_eV": 0.07, "onset_of_direct_absorption_at_10_per_μm_eV": 7.06, "direct_absorption_at_589_nm_per_μm": 0, "efficiency_of_an_ideal_solar_cell_0.5_μm_thick_by_direct_absorption_percent": 0.0}, "structure": {"cell": {"a": 7.338, "c": 18.928}, "sites": [["Rb", "3a", 0, 0, 0], ["Na", "3a", 0, 0, 0.2187], ["Na", "3a", 0, 0, 0.7277], ["Ac", "3a", 0, 0, 0.5219], ["Cl", "9b", 0.0381, 0.3417, 0.7991], ["Cl", "9b", 0.097, 0.7466, 0.295]], "relaxed_in": "r²SCAN+rVV10", "starting_structure": "a calculated one from the Alexandria database"}, "ground_state": {"method": "r²SCAN+rVV10", "program": "dft", "energy_above_hull_meV_per_atom": 88, "magnetic_order": "none"}, "notes_on_the_results": {"notes": ["Every transition is moved up by 0.77 eV, which makes the least direct gap 6.53 eV, as in HSE06. The band gap in HSE06 is 6.48 eV, and without phonons nothing is absorbed between the two.", "The transition across r²SCAN+rVV10's least direct gap, at Γ, is allowed: its Kane energy 2|p|²/m is 4.77 eV, as a mean over polarisations (4.1 across c and 6.1 along c). That is summed over the 3 transitions within about 0.03 eV of the lowest.", "The polarisations' onsets lie close together: their spread, from where one reaches 1 per μm to where all do, is 0.01 eV.", "Up to 14 eV, the mean ε₂, smoothed by 0.1 eV, has peaks of 3.0 at 7.9 eV, 4.2 at 9.2 eV and 3.8 at 10.2 eV.", "Spin–orbit coupling, which is left out, narrows the least direct gap by 0.06 eV, and may move the onsets by as much."]}, "run_times": {"this_property": ["HSE06 single point with band energies (10 atoms, 16 k-points, bands at 2 k-points): 30 s on 16 vCPUs (Intel Xeon).", "r²SCAN+rVV10 single point with independent-particle optics, 2 runs (10 atoms, 4×4×4 k-mesh): 47 s (1 k-point for the optics, 45 empty bands) and 6.0 min (69 empty bands, k·p interpolation between the k-points) on 4 vCPUs (Intel Xeon).", "Together these used 35 vCPU-minutes."]}}